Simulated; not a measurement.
{"formula": "Li4Ca2MgSi2N6", "space_group": "C2/m", "property": "point defect", "of": {"defect": "Eu on Ca's site"}, "method": {"name": "r²SCAN supercell at one k-point, searched from several starting structures in PBEsol, relaxed in VASP, given its energies by single points in our DFT code, corrected for its size, and set against HSE06's band edges", "program": "VASP 6.6.1 for the supercells' structures, with our DFT code for their energies, our DFT code for the band edges and the permittivity, and pydefect 0.10.1 for the correction", "known_error": "Levels of a 4f shell weren't checked against measurement, but in r²SCAN Eu's lay 1.1 and 2.9 eV nearer the valence band, in two crystals, than an empirical model of spectra puts them; formation energies were 0.5 eV off for Schottky and Frenkel pairs, nearly all in halides, and a like calculation of neutral oxygen vacancies was 0.8 eV off. All those tests but the oxygen vacancies' had VASP's energies for the supercells, and not our DFT code's. The cells weren't relaxed again in our DFT code, which would usually change the energies only slightly. A capture's relaxation and emission peak are more sensitive to that."}, "notes": ["Charges from +3 to −3 were calculated, in a supercell of 90 atoms whose images lie 9.8 Å apart. There, at one mean-value k-point, away from Γ, VASP relaxed 24 defect structures with PBEsol, and then, with r²SCAN, the best at each charge that the defect held. A relaxation stops, often at its first step in the second functional, once it is predicted to gain under 4 meV more in the first or 8 meV in the second, and that gain is counted. One that runs out of steps may have up to 50 meV left. The size correction (after Kumagai and Oba) uses a static permittivity of 10 to 31 by axis.", "Where Eu has a partly filled d or f shell, its levels are less sure, since r²SCAN misplaces such a shell. Spin–orbit coupling is left out, though it is strong in the f shell of Eu.", "The remaining notes are on the crystal's structure and ground state.", "The gap in r²SCAN is typically 20 to 30% too narrow, by our tests."], "structure": {"cell": {"a": 5.876, "b": 9.774, "c": 5.597, "beta": 94.88}, "sites": [["Li", "8j", 0.1611, 0.1711, 0.6244], ["Ca", "4g", 0, 0.3221, 0], ["Mg", "2a", 0, 0, 0], ["Si", "4i", 0.3213, 0, 0.3674], ["N", "4i", 0.378, 0, 0.6873], ["N", "8j", 0.1776, 0.1442, 0.2521]], "relaxed_in": "r²SCAN", "starting_structure": "a calculated one from the Materials Project"}, "values": {"host_band_gap_eV": 4.59, "stable_charges": [1, 0, -1], "transition_levels": [{"charges": "+1/0", "above_valence_band_eV": 2.01, "below_conduction_band_eV": 2.58}, {"charges": "0/-1", "above_valence_band_eV": 4.44, "below_conduction_band_eV": 0.15}], "formation_energy_with_fermi_level_at_valence_band_top_eV": {"+2": -0.98, "+1": -1.37, "0": 0.65, "-1": 5.08}, "formation_energy_with_fermi_level_in_mid_gap_eV": 0.65, "growth_for_these_energies": {"favours_the_defect": "most", "chemical_potentials_from_elements_at_0_K_eV": {"Eu": -0.47, "Ca": -0.69}, "in_equilibrium_with": ["solid Li₅SiN₃ from our own calculations", "solid EuMgSi from the Materials Project", "solid Eu₂SiN₃ from the Materials Project", "solid EuMg₃SiN₄ from the Materials Project"]}, "unpaired_electrons": {"+1": 6, "0": 7, "-1": 8}, "capture_of_a_carrier": {"charge_before": 1, "captures": "electron", "zero_phonon_line_eV": 2.58, "relaxation_energy_eV": 0.58, "mean_phonon_energy_meV": 77, "huang_rhys_factor": null, "classical_barrier_to_nonradiative_capture_eV": null, "emission_peak_if_radiative_eV": 2.0, "emission_width_at_300_K_eV": 0.52}}, "ground_state": {"method": "r²SCAN", "program": "our DFT code", "energy_above_hull_meV_per_atom": 0, "magnetic_order": "none"}, "notes_on_the_results": {"notes": ["Aligned by the mean electrostatic potential, HSE06's valence-band top lies 0.61 eV below r²SCAN's, and its conduction-band bottom 0.18 eV above r²SCAN's, whose gap is 3.80 eV with the supercell's settings. Unless it is said below, a deep level stays put while those edges move, so its depth changes by that edge's shift.", "The formation energies and levels are from single points in our DFT code with r²SCAN, at the same k-point, on the structures that VASP relaxed: the perfect cell's and the defect's at charges of +2, +1, 0 and −1. The elements' energies are our DFT code's too, as the chemical potentials are. The structures, the spins, the orbitals that decide which states count and the relaxation that follows a capture are VASP's. So are r²SCAN's own gap and band edges above.", "At a charge of +1, with six unpaired electrons and 95% of the atoms' spin on one Eu, it has 6 N at 2.38 to 2.55 Å and 4 Li at 2.83 Å, where Ca had 6 N at 2.42 to 2.53 Å and 4 Li at 2.77 to 2.80 Å. At a charge of 0, with seven unpaired electrons and 98% of the atoms' spin on one Eu, it has 6 N at 2.43 to 2.57 Å and 4 Li at 2.79 to 2.83 Å, where Ca had 6 N at 2.42 to 2.53 Å and 4 Li at 2.77 to 2.80 Å. At a charge of −1, with eight unpaired electrons and 95% of the atoms' spin on one Eu, it has 6 N at 2.48 to 2.66 Å, 4 Li at 2.71 to 2.84 Å and 1 Si at 3.01 Å, where Ca had 6 N at 2.42 to 2.53 Å, 4 Li at 2.77 to 2.80 Å and 1 Si at 2.95 Å.", "At a charge of +1 the defect can capture an electron from the conduction-band bottom, which frees 2.58 eV. The atoms then move, by 1.1 amu^½ Å in mass-weighted distance, and give 0.58 eV to phonons, so the emission peaks at 2.00 eV. Of that relaxation, 0.31 eV is the correction for the cell's size, mostly for the ions' polarisation beyond it. The motion and its forces are only those within the cell. By the forces that set off that motion, the phonons' mean energy is 77 meV. That makes the band 0.50 eV wide at half its height in the cold, and 0.52 eV at 300 K. The classical barrier to capture and the Huang–Rhys factor are too sensitive to the small forces that were left on the initial structure to be given. Any error in HSE06's gap passes into these energies. Stiff modes rule the phonons' mean energy, so a Huang–Rhys factor made from it would be a lower bound. This isn't the light of a transition within Eu's own d or f shells, which wasn't calculated. In our tests in GaN, this method's emission peaks were 0.15 to 0.9 eV too low.", "N₂ is taken as no richer than at 1000 K and 1 bar, and all else is at 0 K. With the Fermi level less than 1.37 eV above the valence-band top its energy is below zero, so it would form until it had pushed the Fermi level back.", "At a charge of +2, where it isn't stable, the last carriers may be the band's own, which only so small a cell holds near the defect. The level (0/−1) lies inside r²SCAN's own conduction band, and would leave the gap if it moved with that edge to HSE06's. Each charge's spin was set by Hund's rule. Only the nearest neighbours are listed, so longer bonds may be left out. HSE06 often makes so wide a gap too narrow, by a few tenths of an eV or, in the widest, by over 2 eV, so levels may lie further from one edge or both than is given, and one just inside the true gap may be missed. The edges' error also passes into the formation energies of charged states, and of those with a shallow or localised carrier."]}, "run_times": {"this_property": ["Our DFT code, r²SCAN single point (15 atoms, 60 k-points): 8 s on 4 vCPUs (AMD EPYC).", "Our DFT code, HSE06 single point with band energies (15 atoms, 36 k-points, bands at 5 k-points): 34 s on 16 vCPUs (AMD EPYC).", "Our DFT code, r²SCAN single point with band energies (15 atoms, 126 k-points, bands at 4 k-points): 12 s on 4 vCPUs (AMD EPYC).", "Our DFT code, r²SCAN DFPT Γ-point phonons, permittivity and Born charges with their ground state (15 atoms, 60 k-points, further k-points of its own for the field's response): 26 s on 16 vCPUs (AMD EPYC).", "Our DFT code, r²SCAN DFPT Γ-point phonons with their ground state (15 atoms, 240 k-points): 39 s on 16 vCPUs (AMD EPYC).", "pydefect, finite-size charge corrections, 26 runs: 2 to 3 s each on 4 vCPUs, summing to 58 s.", "Our DFT code, r²SCAN single point, 5 runs (90 atoms, 1 k-point): from 20 s to 81 s (spin-polarised, charged cell) on 4 vCPUs (Intel Xeon), summing to 4.3 min.", "Its runs, timed or not, include those on the perfect crystal, and any on an element, but not those behind its hull of competing phases."]}}